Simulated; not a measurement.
{"formula": "Ti2VIr", "space_group": "P4/mmm", "property": "plasma frequency and Fermi velocity", "method": {"name": "r²SCAN", "program": "The DFT code and BoltzTraP2 26.3.1", "known_error": "In our tests on 28 metals, its plasma frequencies missed the measured ones by 13% in the median and were mostly too high, most of all in the magnets Fe and FeSn, at 1.7 and 2.6 times the measured."}, "notes": ["BoltzTraP2 interpolated the bands from 1024 irreducible k-points. The sums over the Fermi surface are at 300 K, without spin–orbit coupling. The plasma frequency is Drude's, unscreened. All electrons are taken to have one mean free path λ, which isn't calculated. Correlations that make electrons heavier are left out.", "These are the figures of the magnetic order that is given, and can change much with that order.", "The remaining notes are on the crystal's structure and ground state.", "r²SCAN can give a metal moments that are too large, or that the real one lacks, and can choose the wrong order."], "values": {"plasma_frequency_eV": 3.22, "rms_fermi_velocity_1e5_m_per_s": 3.16, "resistivity_times_mean_free_path_1e-16_ohm_m2": 16.5, "lowest_plasma_frequency_eV": 3.2, "highest_plasma_frequency_eV": 3.24, "resistivity_times_mean_free_path_along_best_axis_1e-16_ohm_m2": 15.7, "resistivity_times_mean_free_path_along_worst_axis_1e-16_ohm_m2": 16.8}, "structure": {"cell": {"a": 3.077, "c": 6.347}, "sites": [["Ti", "2g", 0, 0, 0.2518], ["V", "1c", 0.5, 0.5, 0], ["Ir", "1d", 0.5, 0.5, 0.5]], "relaxed_in": "r²SCAN", "starting_structure": "a calculated one from the Alexandria database"}, "ground_state": {"method": "r²SCAN", "program": "dft", "energy_above_hull_meV_per_atom": 80, "magnetic_order": "antiferromagnetic"}, "notes_on_the_results": {"notes": ["The plasma frequency is 3.24 eV in the ab plane and 3.20 along c, with a root mean square of 3.22. On their own k-mesh, these sums have 0.60 states per eV and atom at the Fermi level.", "The resistivity times λ is 16.8 × 10⁻¹⁶ Ω m² in the ab plane and 15.7 along c, with a harmonic mean of 16.5.", "The remaining notes are on the crystal's structure and ground state.", "The crystal lies 80 meV per atom above another structure of this formula, one from the Materials Project in space group Fm-3m."]}, "run_times": {"this_property": ["r²SCAN single point with band energies, 8 runs (8 atoms, 720 k-points, spin-polarised): from 14 s (bands at 75 k-points) to 31 s (bands at 320 k-points) on 16 vCPUs (Intel Xeon), summing to 3.1 min.", "BoltzTraP2, band interpolation and Boltzmann transport, 4 runs (8 atoms, 18 bands): from 5 s (75 irreducible k-points) to 12 s (1,024 irreducible k-points) on 4 vCPUs (AMD EPYC), summing to 29 s.", "Together these used 51 vCPU-minutes."]}}